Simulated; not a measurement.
{"formula": "Pr3Ni6Si2", "space_group": "Im-3m", "property": "Bader charges", "method": {"name": "r²SCAN, with Bader's analysis of the density", "program": "our DFT code", "known_error": "In our tests on ten compounds of lanthanides with 4f in the core, our DFT code's charge on the lanthanide was 0.03 to 0.08 e higher than VASP's, and no other element's differed by more."}, "notes": ["A Bader charge is not an oxidation state: in a salt it's usually smaller, and in an alloy it also counts how the atoms share the space.", "Our own script averages the atoms' charges, and gives any maximum of the density on a bond between two like atoms of a non-metal or metalloid to those atoms.", "Electrons between the atoms, as in an electride, count as an atom's unless the density has a maximum there.", "The remaining notes are on the crystal's structure and ground state.", "Pr is calculated as trivalent, with its 4f electrons held in the core, so their moment and levels are left out. Its PAW file is pslibrary's, regenerated with an added f projector that was set by agreement with VASP."], "values": {"mean_charges_e": {"Pr": 1.25, "Ni": -0.44, "Si": -0.51}, "mean_basin_volumes_Å3": {"Pr": 20.1, "Ni": 13.8, "Si": 17.2}, "electrons_outside_the_atoms_per_formula_unit": 0.11}, "structure": {"cell": {"a": 8.94}, "sites": [["Pr", "12e", 0.2868, 0, 0], ["Ni", "24h", 0, 0.3289, 0.3289], ["Si", "8c", 0.25, 0.25, 0.25]], "relaxed_in": "r²SCAN", "starting_structure": "a calculated one from the Materials Project"}, "ground_state": {"method": "r²SCAN", "program": "our DFT code", "energy_above_hull_meV_per_atom": 55, "magnetic_order_without_4f_moments": "none"}, "notes_on_the_results": {"notes": ["The density has maxima away from the nuclei, whose 0.11 electrons per formula unit belong to no atom."]}, "run_times": {"this_property": ["Our DFT code, r²SCAN single point with Bader charges (22 atoms, 7×7×7 k-mesh): 75 s on 4 vCPUs (AMD EPYC)."]}}